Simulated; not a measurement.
{"formula": "Sr2Pd4Sn3Ge", "space_group": "P-4m2", "property": "Mössbauer parameters", "of": {"nucleus": "119Sn"}, "method": {"name": "r²SCAN", "program": "dft", "known_error": "In our tests its isomer shifts missed 27 measured ones by 0.12 mm/s on average, and its splittings were typically a quarter off, and too large for tin(II)."}, "notes": ["The parameters are for atoms at rest. Velocities are for the γ ray of 23.87 keV. The splitting has the sign of eQVzz, for the excited level's tabulated quadrupole moment Q of −132 mb (Stone, IAEA, INDC(NDS)-0833, 2021). A site's number counts its element's sites in the structure's order.", "The isomer shift is against CaSnO₃ or SnO₂, from the density at the nucleus by a straight line that is fitted to the measured shifts of 27 sites. How well it ranks similar crystals hasn't been tested.", "Spin–orbit coupling is left out, which can move the gradients at and beside Sn. In our tests it moved some heavy elements' by next to nothing, and Bi's in Bi₂Se₃ by over half.", "Where the asymmetry is near 1, the signs and Vzz's axis say little."], "values": {"sites": {"Sn1": {"isomer_shift_mm_per_s": 1.91, "quadrupole_splitting_mm_per_s": 1.21, "Vzz_1e21_V_per_m2": -14.5, "asymmetry": 0, "Vzz_axis": "along c"}, "Sn2": {"isomer_shift_mm_per_s": 1.84, "quadrupole_splitting_mm_per_s": -0.04, "Vzz_1e21_V_per_m2": 0.47, "asymmetry": 0.87, "Vzz_axis": "along c (towards a neighbouring Pd)"}}, "mean_isomer_shift_mm_per_s": 1.87}, "structure": {"cell": {"a": 4.601, "c": 10.642}, "sites": [["Sr", "2g", 0, 0.5, 0.2532], ["Pd", "1a", 0, 0, 0], ["Pd", "1b", 0.5, 0.5, 0], ["Pd", "2g", 0, 0.5, 0.6225], ["Sn", "1c", 0.5, 0.5, 0.5], ["Sn", "2g", 0, 0.5, 0.8748], ["Ge", "1d", 0, 0, 0.5]], "relaxed_in": "r²SCAN", "starting_structure": "a calculated one from the Alexandria database"}, "ground_state": {"method": "r²SCAN", "program": "dft", "energy_above_hull_meV_per_atom": 30, "magnetic_order": "none"}, "notes_on_the_results": {"notes": ["At Sn2, a coarser mesh of k-points changes the quadrupole splitting by 0.01 mm/s.", "By Löwdin's projections, Sn1's valence shell holds 1.36 s and 2.67 p electrons, of which the p orbital along the axis of Vzz holds 1.04 electrons, and the two across it 0.81 each on average; Sn2's valence shell holds 1.36 s and 2.81 p electrons, of which the p orbital along the axis of Vzz holds 0.91 electrons, and the two across it 0.95 each on average. These counts move charge from anions to cations, so they compare only between sites with like neighbours, and to about 0.03 electron. In our tests such counts followed large changes of a gradient, but not always those of about 10%. In a few test crystals an s electron was worth about +3.6 mm/s of shift, and a p electron −0.4."]}, "run_times": {"this_property": ["r²SCAN single point with electric field gradients (10 atoms, 1,690 k-points): 31 s on 16 vCPUs (AMD EPYC).", "r²SCAN single point with electric field gradients (10 atoms, 784 k-points): 57 s on 4 vCPUs (AMD EPYC).", "r²SCAN single point (10 atoms, 384 k-points): 51 s on 4 vCPUs (AMD EPYC).", "Together these used 15 vCPU-minutes."]}}